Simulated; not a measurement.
{"material": "monolayer arsenene on Co(0001)", "family": "contacts to monolayer semiconductors", "design": {"channel": "arsenene", "contact": "Co", "face": null}, "system": "monolayer arsenene on Co(0001)", "channel": "arsenene", "contact": "Co", "contact_structure": "hcp", "contact_face": "(0001)", "method": "One unstrained sheet on a slab of the contact, relaxed in r²SCAN+rVV10 by our DFT code, with 0.1 eV of Gaussian smearing, from a structure that the learned potential PET-MAD had chosen and relaxed. The free sheet's HSE06 band edges, with spin–orbit shifts from r²SCAN in VASP, are placed by the electrostatic potential at the sheet's innermost atoms. The values are the cells' weighted mean.", "check_against_measurements": {"summary": "Against published spectra of 18 monolayers on clean conductors (such as those of Bruix et al.), hole barriers were 0.20 eV off (root mean square, and 0.64 at worst), and the change from one channel to another 0.13 eV off, while three monolayer transistors' electron barriers (Xing et al. and Liu et al.) were 0.16 to 0.63 eV under the calculated ones. The change from one contact to another is much less sure: in those spectra it was 0.23 eV off, no better than predicting no change (0.20), and in devices, mostly of thicker flakes that were calculated as one sheet, it was 0.34 eV off against 0.42, a gain that rests on one laboratory's series, with only 5 of 14 large calculated changes measured at half their size or more. One more measured contact gave no result, as its relaxation didn't settle. A later comparison, with one spectrum each of MoSSe, WSSe, PtTe₂, phosphorene, arsenene and PbI₂ (such as that of Sakano et al.), was worse: their hole barriers were 0.38 eV off (0.73 for phosphorene), and a change of channel 0.41 eV, against 0.73 for predicting none. Beyond those, only the dichalcogenides of Mo and W, PtSe₂, InSe and GaSe were compared. The other properties, the metallic compounds and most of the other contacts weren't.", "properties": {"electron barrier": {"bar": "missed, with an error of 0.23 eV in a change of contact in spectra, against 0.20 for predicting no change, though it met the bar in devices and, over all the spectra, for a change of channel", "least_change_taken_as_resolved": "0.45 eV"}, "hole barrier": {"bar": "missed, with an error of 0.23 eV in a change of contact in spectra, against 0.20 for predicting no change, though it met the bar in devices and, over all the spectra, for a change of channel", "least_change_taken_as_resolved": "0.45 eV"}}, "failed": {"a barrier's change between two contacts, against spectra": "an error in a change of 0.23 eV, against a bar of 0.40 and 0.20 for predicting no change, though it beat that against devices"}}, "limits": "This is an ideal, clean and static contact to an undoped sheet, unlike a metal that is evaporated straight onto one. The free sheet's edges are moved rigidly, which leaves out the contact's screening of the gap and the mixing of their states. Barriers read from transistors can be far lower. Only pure Fe, Co and Ni have spin, and no charge density wave is looked for, though a contact's free top layer can relax into one. The sheet can shift one thin slab's work function by up to about 0.3 eV.", "caution": "Some of these results are doubtful; see the notes after them.", "definitions": "The electron barrier is the sheet's conduction edge less the Fermi level, and the hole barrier the Fermi level less its valence edge. The spacing is between the two facing planes of atoms. The work of separation parts the two without letting either relax.", "free_sheet": {"structure": "buckled honeycomb", "lattice_A": [3.559, 3.559], "ionisation_energy_eV": 5.683, "electron_affinity_eV": 3.578}, "values": {"electron_barrier_eV": 0.746, "hole_barrier_eV": 1.359, "work_function_of_slab_underside_eV": 5.102, "vacuum_level_change_on_adding_sheet_eV": -0.669, "rigid_work_of_separation_J_per_m2": 1.522, "spacing_between_outer_planes_A": 2.227}, "cells": [{"contact_thickness": "5 planes", "contact_strains": [-0.0056, -0.0056], "area_A2": 98.75, "weight": 0.5, "values": {"electron_barrier_eV": 0.76, "hole_barrier_eV": 1.345, "work_function_of_slab_underside_eV": 5.104, "vacuum_level_change_on_adding_sheet_eV": -0.659, "rigid_work_of_separation_J_per_m2": 1.499, "spacing_between_outer_planes_A": 2.223}, "largest_force_eV_per_A": 0.018, "structure_from_learned_potential": {"cell_A": [[10.678, 0.0, 0.0], [-5.339, 9.248, 0.0], [0.0, 0.0, 25.289]], "symbols": ["As", "As", "As", "As", "As", "As", "As", "As", "As", "As", "As", "As", "As", "As", "As", "As", "As", "As", "Co", "Co", "Co", "Co", "Co", "Co", "Co", "Co", "Co", "Co", "Co", "Co", "Co", "Co", "Co", "Co", "Co", "Co", "Co", "Co", "Co", "Co", "Co", "Co", "Co", "Co", "Co", "Co", "Co", "Co", "Co", "Co", "Co", "Co", "Co", "Co", "Co", "Co", "Co", "Co", "Co", "Co", "Co", "Co", "Co", "Co", "Co", "Co", "Co", "Co", "Co", "Co", "Co", "Co", "Co", "Co", "Co", "Co", "Co", "Co", "Co", "Co", "Co", "Co", "Co", "Co", "Co", "Co", "Co", "Co", "Co", "Co", "Co", "Co", "Co", "Co", "Co", "Co", "Co", "Co", "Co", "Co", "Co", "Co", "Co", "Co", "Co", "Co", "Co", "Co", "Co", "Co", "Co", "Co", "Co"], "positions_A": [[0.814, 8.515, 16.907], [2.609, 9.592, 18.25], [-0.975, 11.62, 16.866], [0.799, 12.607, 18.269], [-2.739, 14.58, 16.75], [-0.976, 15.633, 18.268], [4.28, 8.417, 16.762], [6.06, 9.402, 18.251], [2.58, 11.617, 16.763], [4.429, 12.475, 18.289], [0.764, 14.68, 16.749], [2.607, 15.527, 18.214], [7.883, 8.401, 16.907], [9.647, 9.538, 18.217], [6.193, 11.444, 16.757], [7.847, 12.586, 18.265], [4.457, 14.54, 16.901], [6.233, 15.673, 18.232], [-3.068, 8.282, 14.717], [-2.808, 5.846, 14.676], [-0.845, 7.304, 14.664], [1.104, 8.745, 14.722], [-0.579, 4.897, 14.727], [1.411, 6.319, 14.696], [3.378, 7.792, 14.707], [-0.259, 2.434, 14.711], [1.681, 3.904, 14.715], [3.644, 5.347, 14.703], [5.641, 6.807, 14.726], [-0.014, -0.018, 14.714], [1.959, 1.473, 14.714], [3.954, 2.89, 14.721], [5.907, 4.389, 14.703], [4.22, 0.479, 14.66], [6.191, 1.934, 14.698], [8.142, 3.395, 14.707], [8.423, 0.991, 14.712], [-1.686, 8.436, 12.794], [-1.405, 6.003, 12.794], [0.562, 7.463, 12.794], [2.529, 8.923, 12.794], [0.843, 5.029, 12.794], [2.81, 6.49, 12.794], [4.777, 7.95, 12.794], [1.124, 2.596, 12.794], [3.091, 4.056, 12.794], [5.058, 5.516, 12.794], [-3.653, 6.976, 12.794], [1.405, 0.162, 12.794], [3.372, 1.622, 12.794], [5.339, 3.082, 12.794], [7.306, 4.543, 12.794], [5.62, 0.649, 12.794], [7.587, 2.109, 12.794], [-1.124, 3.569, 12.794], [9.835, 1.136, 12.794], [-3.091, 8.274, 10.844], [-2.81, 5.841, 10.844], [-0.843, 7.301, 10.844], [1.124, 8.761, 10.844], [-0.562, 4.867, 10.844], [1.405, 6.327, 10.844], [3.372, 7.788, 10.844], [-0.281, 2.434, 10.844], [1.686, 3.894, 10.844], [3.653, 5.354, 10.844], [5.62, 6.814, 10.844], [0.0, 0.0, 10.844], [1.967, 1.46, 10.844], [3.934, 2.92, 10.844], [5.901, 4.38, 10.844], [4.215, 0.487, 10.844], [6.182, 1.947, 10.844], [8.149, 3.407, 10.844], [8.43, 0.973, 10.844], [-1.686, 8.436, 8.892], [-1.405, 6.003, 8.892], [0.562, 7.463, 8.892], [2.529, 8.923, 8.892], [0.843, 5.029, 8.892], [2.81, 6.49, 8.892], [4.777, 7.95, 8.892], [1.124, 2.596, 8.892], [3.091, 4.056, 8.892], [5.058, 5.516, 8.892], [-3.653, 6.976, 8.892], [1.405, 0.162, 8.892], [3.372, 1.622, 8.892], [5.339, 3.082, 8.892], [7.306, 4.543, 8.892], [5.62, 0.649, 8.892], [7.587, 2.109, 8.892], [-1.124, 3.569, 8.892], [9.835, 1.136, 8.892], [-3.091, 8.274, 7.0], [-2.81, 5.841, 7.0], [-0.843, 7.301, 7.0], [1.124, 8.761, 7.0], [-0.562, 4.867, 7.0], [1.405, 6.327, 7.0], [3.372, 7.788, 7.0], [-0.281, 2.434, 7.0], [1.686, 3.894, 7.0], [3.653, 5.354, 7.0], [5.62, 6.814, 7.0], [0.0, 0.0, 7.0], [1.967, 1.46, 7.0], [3.934, 2.92, 7.0], [5.901, 4.38, 7.0], [4.215, 0.487, 7.0], [6.182, 1.947, 7.0], [8.149, 3.407, 7.0], [8.43, 0.973, 7.0]]}, "structure_after_dft": {"cell_A": [[10.678, 0.0, 0.0], [-5.339, 9.248, 0.0], [0.0, 0.0, 25.289]], "symbols": ["As", "As", "As", "As", "As", "As", "As", "As", "As", "As", "As", "As", "As", "As", "As", "As", "As", "As", "Co", "Co", "Co", "Co", "Co", "Co", "Co", "Co", "Co", "Co", "Co", "Co", "Co", "Co", "Co", "Co", "Co", "Co", "Co", "Co", "Co", "Co", "Co", "Co", "Co", "Co", "Co", "Co", "Co", "Co", "Co", "Co", "Co", "Co", "Co", "Co", "Co", "Co", "Co", "Co", "Co", "Co", "Co", "Co", "Co", "Co", "Co", "Co", "Co", "Co", "Co", "Co", "Co", "Co", "Co", "Co", "Co", "Co", "Co", "Co", "Co", "Co", "Co", "Co", "Co", "Co", "Co", "Co", "Co", "Co", "Co", "Co", "Co", "Co", "Co", "Co", "Co", "Co", "Co", "Co", "Co", "Co", "Co", "Co", "Co", "Co", "Co", "Co", "Co", "Co", "Co", "Co", "Co", "Co", "Co"], "positions_A": [[0.824, 8.511, 17.084], [2.606, 9.584, 18.44], [-0.972, 11.564, 17.052], [0.811, 12.574, 18.458], [-2.695, 14.583, 17.009], [-0.938, 15.63, 18.463], [4.285, 8.41, 17.0], [6.072, 9.406, 18.418], [2.621, 11.629, 17.028], [4.453, 12.52, 18.478], [0.813, 14.624, 17.0], [2.632, 15.554, 18.422], [7.906, 8.398, 17.086], [9.671, 9.502, 18.424], [6.18, 11.458, 16.999], [7.886, 12.556, 18.454], [4.464, 14.576, 17.08], [6.246, 15.672, 18.417], [-3.074, 8.284, 14.814], [-2.817, 5.829, 14.794], [-0.844, 7.3, 14.773], [1.106, 8.75, 14.813], [-0.575, 4.886, 14.82], [1.418, 6.329, 14.795], [3.392, 7.798, 14.832], [-0.276, 2.429, 14.827], [1.673, 3.904, 14.824], [3.627, 5.338, 14.822], [5.632, 6.813, 14.835], [0.002, 0.002, 14.81], [1.958, 1.478, 14.833], [3.958, 2.9, 14.817], [5.898, 4.409, 14.812], [4.21, 0.496, 14.786], [6.184, 1.942, 14.81], [8.141, 3.385, 14.837], [8.439, 0.972, 14.818], [-1.686, 8.436, 12.847], [-1.405, 6.003, 12.847], [0.562, 7.463, 12.847], [2.529, 8.923, 12.847], [0.843, 5.029, 12.847], [2.81, 6.49, 12.847], [4.777, 7.95, 12.847], [1.124, 2.596, 12.847], [3.091, 4.056, 12.847], [5.058, 5.516, 12.847], [-3.653, 6.976, 12.847], [1.405, 0.162, 12.847], [3.372, 1.622, 12.847], [5.339, 3.082, 12.847], [7.306, 4.543, 12.847], [5.62, 0.649, 12.847], [7.587, 2.109, 12.847], [-1.124, 3.569, 12.847], [9.835, 1.136, 12.847], [-3.091, 8.274, 10.818], [-2.81, 5.841, 10.818], [-0.843, 7.301, 10.818], [1.124, 8.761, 10.818], [-0.562, 4.867, 10.818], [1.405, 6.327, 10.818], [3.372, 7.788, 10.818], [-0.281, 2.434, 10.818], [1.686, 3.894, 10.818], [3.653, 5.354, 10.818], [5.62, 6.814, 10.818], [0.0, 0.0, 10.818], [1.967, 1.46, 10.818], [3.934, 2.92, 10.818], [5.901, 4.38, 10.818], [4.215, 0.487, 10.818], [6.182, 1.947, 10.818], [8.149, 3.407, 10.818], [8.43, 0.973, 10.818], [-1.686, 8.436, 8.781], [-1.405, 6.003, 8.781], [0.562, 7.463, 8.781], [2.529, 8.923, 8.781], [0.843, 5.029, 8.781], [2.81, 6.49, 8.781], [4.777, 7.95, 8.781], [1.124, 2.596, 8.781], [3.091, 4.056, 8.781], [5.058, 5.516, 8.781], [-3.653, 6.976, 8.781], [1.405, 0.162, 8.781], [3.372, 1.622, 8.781], [5.339, 3.082, 8.781], [7.306, 4.543, 8.781], [5.62, 0.649, 8.781], [7.587, 2.109, 8.781], [-1.124, 3.569, 8.781], [9.835, 1.136, 8.781], [-3.091, 8.274, 6.838], [-2.81, 5.841, 6.838], [-0.843, 7.301, 6.838], [1.124, 8.761, 6.838], [-0.562, 4.867, 6.838], [1.405, 6.327, 6.838], [3.372, 7.788, 6.838], [-0.281, 2.434, 6.838], [1.686, 3.894, 6.838], [3.653, 5.354, 6.838], [5.62, 6.814, 6.838], [0.0, 0.0, 6.838], [1.967, 1.46, 6.838], [3.934, 2.92, 6.838], [5.901, 4.38, 6.838], [4.215, 0.487, 6.838], [6.182, 1.947, 6.838], [8.149, 3.407, 6.838], [8.43, 0.973, 6.838]]}}, {"contact_thickness": "6 planes", "contact_strains": [-0.0056, -0.0056], "area_A2": 98.75, "weight": 0.5, "values": {"electron_barrier_eV": 0.732, "hole_barrier_eV": 1.372, "work_function_of_slab_underside_eV": 5.099, "vacuum_level_change_on_adding_sheet_eV": -0.678, "rigid_work_of_separation_J_per_m2": 1.545, "spacing_between_outer_planes_A": 2.23}, "largest_force_eV_per_A": 0.021, "structure_from_learned_potential": {"cell_A": [[10.678, 0.0, 0.0], [-5.339, 9.248, 0.0], [0.0, 0.0, 27.233]], "symbols": ["As", "As", "As", "As", "As", "As", "As", "As", "As", "As", "As", "As", "As", "As", "As", "As", "As", "As", "Co", "Co", "Co", "Co", "Co", "Co", "Co", "Co", "Co", "Co", "Co", "Co", "Co", "Co", "Co", "Co", "Co", "Co", "Co", "Co", "Co", "Co", "Co", "Co", "Co", "Co", "Co", "Co", "Co", "Co", "Co", "Co", "Co", "Co", "Co", "Co", "Co", "Co", "Co", "Co", "Co", "Co", "Co", "Co", "Co", "Co", "Co", "Co", "Co", "Co", "Co", "Co", "Co", "Co", "Co", "Co", "Co", "Co", "Co", "Co", "Co", "Co", "Co", "Co", "Co", "Co", "Co", "Co", "Co", "Co", "Co", "Co", "Co", "Co", "Co", "Co", "Co", "Co", "Co", "Co", "Co", "Co", "Co", "Co", "Co", "Co", "Co", "Co", "Co", "Co", "Co", "Co", "Co", "Co", "Co", "Co", "Co", "Co", "Co", "Co", "Co", "Co", "Co", "Co", "Co", "Co", "Co", "Co", "Co", "Co", "Co", "Co", "Co", "Co"], "positions_A": [[0.814, 8.517, 18.849], [2.608, 9.594, 20.194], [-0.976, 11.62, 18.81], [0.798, 12.606, 20.213], [-2.737, 14.58, 18.694], [-0.975, 15.634, 20.213], [4.279, 8.418, 18.707], [6.059, 9.402, 20.196], [2.581, 11.62, 18.708], [4.43, 12.48, 20.233], [0.765, 14.681, 18.694], [2.608, 15.528, 20.157], [7.881, 8.402, 18.85], [9.646, 9.538, 20.16], [6.192, 11.445, 18.702], [7.847, 12.586, 20.21], [4.458, 14.543, 18.842], [6.234, 15.675, 20.174], [-3.069, 8.282, 16.661], [-2.808, 5.846, 16.62], [-0.845, 7.303, 16.608], [1.104, 8.745, 16.665], [-0.579, 4.897, 16.67], [1.412, 6.319, 16.64], [3.378, 7.792, 16.652], [-0.26, 2.434, 16.655], [1.681, 3.904, 16.659], [3.644, 5.347, 16.647], [5.641, 6.807, 16.669], [-0.014, -0.018, 16.658], [1.959, 1.473, 16.658], [3.953, 2.891, 16.665], [5.906, 4.389, 16.647], [4.22, 0.48, 16.604], [6.19, 1.934, 16.641], [8.142, 3.395, 16.652], [8.423, 0.991, 16.656], [-1.686, 8.436, 14.738], [-1.405, 6.003, 14.738], [0.562, 7.463, 14.738], [2.529, 8.923, 14.738], [0.843, 5.029, 14.738], [2.81, 6.49, 14.738], [4.777, 7.95, 14.738], [1.124, 2.596, 14.738], [3.091, 4.056, 14.738], [5.058, 5.516, 14.738], [-3.653, 6.976, 14.738], [1.405, 0.162, 14.738], [3.372, 1.622, 14.738], [5.339, 3.082, 14.738], [7.306, 4.543, 14.738], [5.62, 0.649, 14.738], [7.587, 2.109, 14.738], [-1.124, 3.569, 14.738], [9.835, 1.136, 14.738], [-3.091, 8.274, 12.788], [-2.81, 5.841, 12.788], [-0.843, 7.301, 12.788], [1.124, 8.761, 12.788], [-0.562, 4.867, 12.788], [1.405, 6.327, 12.788], [3.372, 7.788, 12.788], [-0.281, 2.434, 12.788], [1.686, 3.894, 12.788], [3.653, 5.354, 12.788], [5.62, 6.814, 12.788], [0.0, 0.0, 12.788], [1.967, 1.46, 12.788], [3.934, 2.92, 12.788], [5.901, 4.38, 12.788], [4.215, 0.487, 12.788], [6.182, 1.947, 12.788], [8.149, 3.407, 12.788], [8.43, 0.973, 12.788], [-1.686, 8.436, 10.845], [-1.405, 6.003, 10.845], [0.562, 7.463, 10.845], [2.529, 8.923, 10.845], [0.843, 5.029, 10.845], [2.81, 6.49, 10.845], [4.777, 7.95, 10.845], [1.124, 2.596, 10.845], [3.091, 4.056, 10.845], [5.058, 5.516, 10.845], [-3.653, 6.976, 10.845], [1.405, 0.162, 10.845], [3.372, 1.622, 10.845], [5.339, 3.082, 10.845], [7.306, 4.543, 10.845], [5.62, 0.649, 10.845], [7.587, 2.109, 10.845], [-1.124, 3.569, 10.845], [9.835, 1.136, 10.845], [-3.091, 8.274, 8.892], [-2.81, 5.841, 8.892], [-0.843, 7.301, 8.892], [1.124, 8.761, 8.892], [-0.562, 4.867, 8.892], [1.405, 6.327, 8.892], [3.372, 7.788, 8.892], [-0.281, 2.434, 8.892], [1.686, 3.894, 8.892], [3.653, 5.354, 8.892], [5.62, 6.814, 8.892], [0.0, 0.0, 8.892], [1.967, 1.46, 8.892], [3.934, 2.92, 8.892], [5.901, 4.38, 8.892], [4.215, 0.487, 8.892], [6.182, 1.947, 8.892], [8.149, 3.407, 8.892], [8.43, 0.973, 8.892], [-1.686, 8.436, 7.0], [-1.405, 6.003, 7.0], [0.562, 7.463, 7.0], [2.529, 8.923, 7.0], [0.843, 5.029, 7.0], [2.81, 6.49, 7.0], [4.777, 7.95, 7.0], [1.124, 2.596, 7.0], [3.091, 4.056, 7.0], [5.058, 5.516, 7.0], [-3.653, 6.976, 7.0], [1.405, 0.162, 7.0], [3.372, 1.622, 7.0], [5.339, 3.082, 7.0], [7.306, 4.543, 7.0], [5.62, 0.649, 7.0], [7.587, 2.109, 7.0], [-1.124, 3.569, 7.0], [9.835, 1.136, 7.0]]}, "structure_after_dft": {"cell_A": [[10.678, 0.0, 0.0], [-5.339, 9.248, 0.0], [0.0, 0.0, 27.233]], "symbols": ["As", "As", "As", "As", "As", "As", "As", "As", "As", "As", "As", "As", "As", "As", "As", "As", "As", "As", "Co", "Co", "Co", "Co", "Co", "Co", "Co", "Co", "Co", "Co", "Co", "Co", "Co", "Co", "Co", "Co", "Co", "Co", "Co", "Co", "Co", "Co", "Co", "Co", "Co", "Co", "Co", "Co", "Co", "Co", "Co", "Co", "Co", "Co", "Co", "Co", "Co", "Co", "Co", "Co", "Co", "Co", "Co", "Co", "Co", "Co", "Co", "Co", "Co", "Co", "Co", "Co", "Co", "Co", "Co", "Co", "Co", "Co", "Co", "Co", "Co", "Co", "Co", "Co", "Co", "Co", "Co", "Co", "Co", "Co", "Co", "Co", "Co", "Co", "Co", "Co", "Co", "Co", "Co", "Co", "Co", "Co", "Co", "Co", "Co", "Co", "Co", "Co", "Co", "Co", "Co", "Co", "Co", "Co", "Co", "Co", "Co", "Co", "Co", "Co", "Co", "Co", "Co", "Co", "Co", "Co", "Co", "Co", "Co", "Co", "Co", "Co", "Co", "Co"], "positions_A": [[0.822, 8.514, 19.068], [2.606, 9.593, 20.42], [-0.977, 11.568, 19.034], [0.806, 12.58, 20.442], [-2.688, 14.59, 18.992], [-0.933, 15.633, 20.449], [4.281, 8.41, 18.981], [6.068, 9.405, 20.396], [2.618, 11.637, 19.007], [4.454, 12.522, 20.462], [0.817, 14.622, 18.987], [2.637, 15.556, 20.41], [7.906, 8.398, 19.068], [9.668, 9.505, 20.408], [6.175, 11.462, 18.982], [7.883, 12.561, 20.435], [4.47, 14.58, 19.063], [6.251, 15.676, 20.403], [-3.075, 8.282, 16.792], [-2.816, 5.827, 16.775], [-0.844, 7.299, 16.757], [1.106, 8.75, 16.794], [-0.573, 4.886, 16.8], [1.418, 6.33, 16.775], [3.389, 7.799, 16.807], [-0.272, 2.426, 16.801], [1.673, 3.901, 16.795], [3.627, 5.339, 16.798], [5.631, 6.812, 16.802], [-0.002, 0.0, 16.784], [1.959, 1.475, 16.8], [3.957, 2.901, 16.795], [5.898, 4.408, 16.791], [4.208, 0.495, 16.767], [6.184, 1.941, 16.784], [8.141, 3.386, 16.811], [8.437, 0.975, 16.79], [-1.686, 8.436, 14.844], [-1.405, 6.003, 14.844], [0.562, 7.463, 14.844], [2.529, 8.923, 14.844], [0.843, 5.029, 14.844], [2.81, 6.49, 14.844], [4.777, 7.95, 14.844], [1.124, 2.596, 14.844], [3.091, 4.056, 14.844], [5.058, 5.516, 14.844], [-3.653, 6.976, 14.844], [1.405, 0.162, 14.844], [3.372, 1.622, 14.844], [5.339, 3.082, 14.844], [7.306, 4.543, 14.844], [5.62, 0.649, 14.844], [7.587, 2.109, 14.844], [-1.124, 3.569, 14.844], [9.835, 1.136, 14.844], [-3.091, 8.274, 12.765], [-2.81, 5.841, 12.765], [-0.843, 7.301, 12.765], [1.124, 8.761, 12.765], [-0.562, 4.867, 12.765], [1.405, 6.327, 12.765], [3.372, 7.788, 12.765], [-0.281, 2.434, 12.765], [1.686, 3.894, 12.765], [3.653, 5.354, 12.765], [5.62, 6.814, 12.765], [0.0, 0.0, 12.765], [1.967, 1.46, 12.765], [3.934, 2.92, 12.765], [5.901, 4.38, 12.765], [4.215, 0.487, 12.765], [6.182, 1.947, 12.765], [8.149, 3.407, 12.765], [8.43, 0.973, 12.765], [-1.686, 8.436, 10.799], [-1.405, 6.003, 10.799], [0.562, 7.463, 10.799], [2.529, 8.923, 10.799], [0.843, 5.029, 10.799], [2.81, 6.49, 10.799], [4.777, 7.95, 10.799], [1.124, 2.596, 10.799], [3.091, 4.056, 10.799], [5.058, 5.516, 10.799], [-3.653, 6.976, 10.799], [1.405, 0.162, 10.799], [3.372, 1.622, 10.799], [5.339, 3.082, 10.799], [7.306, 4.543, 10.799], [5.62, 0.649, 10.799], [7.587, 2.109, 10.799], [-1.124, 3.569, 10.799], [9.835, 1.136, 10.799], [-3.091, 8.274, 8.727], [-2.81, 5.841, 8.727], [-0.843, 7.301, 8.727], [1.124, 8.761, 8.727], [-0.562, 4.867, 8.727], [1.405, 6.327, 8.727], [3.372, 7.788, 8.727], [-0.281, 2.434, 8.727], [1.686, 3.894, 8.727], [3.653, 5.354, 8.727], [5.62, 6.814, 8.727], [0.0, 0.0, 8.727], [1.967, 1.46, 8.727], [3.934, 2.92, 8.727], [5.901, 4.38, 8.727], [4.215, 0.487, 8.727], [6.182, 1.947, 8.727], [8.149, 3.407, 8.727], [8.43, 0.973, 8.727], [-1.686, 8.436, 6.797], [-1.405, 6.003, 6.797], [0.562, 7.463, 6.797], [2.529, 8.923, 6.797], [0.843, 5.029, 6.797], [2.81, 6.49, 6.797], [4.777, 7.95, 6.797], [1.124, 2.596, 6.797], [3.091, 4.056, 6.797], [5.058, 5.516, 6.797], [-3.653, 6.976, 6.797], [1.405, 0.162, 6.797], [3.372, 1.622, 6.797], [5.339, 3.082, 6.797], [7.306, 4.543, 6.797], [5.62, 0.649, 6.797], [7.587, 2.109, 6.797], [-1.124, 3.569, 6.797], [9.835, 1.136, 6.797]]}}], "notes_on_the_results": {"notes": ["the sheet is chemically bound, by over 1 J/m², so mixed states may lie in its gap, and the barriers only say where the free sheet's edges would lie"]}, "run_times": ["starting structure from the learned potential PET-MAD, 2 runs (113 to 132 atoms): 69 to 115 s each on 16 vCPUs (AMD EPYC, Intel Xeon).", "r²SCAN+rVV10 relaxation in our DFT code, 2 runs (113 to 132 atoms): 2,424 to 2,566 s each on 60 vCPUs (Intel Xeon).", "r²SCAN+rVV10 single point in our DFT code, 2 runs (113 to 132 atoms): 2,736 to 6,813 s each on 60 vCPUs (AMD EPYC, Intel Xeon).", "r²SCAN+rVV10 single points on the whole and its two parts in our DFT code, 2 runs (113 to 132 atoms): 1,644 to 1,794 s each on 60 vCPUs (Intel Xeon)."]}